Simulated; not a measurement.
{"formula": "Mg4Ta2O9", "space_group": "P-3c1", "property": "relaxed structure and ground state", "method": {"name": "PBE+D3", "program": "dft", "in_general": "The crystal is relaxed with density functional theory in a plane-wave PAW code, using PBE+D3, with spin. That is PBE, a GGA functional, with the D3(BJ) correction for dispersion forces. DFT starts from a learned potential's guess (PET-MAD or PET-OMat) where that lies near the starting structure, and from the starting structure too where the guess goes far. A few collinear magnetic orders are tried wherever a moment survives, and the relaxation keeps the starting symmetry unless such an order lowers it. All this is at 0 K, for perfectly ordered crystals, without zero-point energy, spin–orbit coupling or a Hubbard U."}, "values": {"volume_Å3_per_atom": 10.84, "density_g_per_cm3": 6.16, "formation_energy_eV_per_atom": -2.889, "band_gap_eV": 4.29, "least_direct_gap_eV": 4.29, "magnetic_order": "none"}, "structure": {"cell": {"a": 5.17, "c": 14.049}, "sites": [["Mg", "4d", "1/3", "2/3", 0.0168], ["Mg", "4d", "1/3", "2/3", 0.3091], ["Ta", "4c", 0, 0, 0.1425], ["O", "6f", 0.2893, 0, 0.25], ["O", "12g", 0.0283, 0.3471, 0.9154]], "relaxed_in": "PBE+D3", "starting_structure": "a measured one from the Crystallography Open Database", "before_relaxation": {"space_group": "P-3c1", "cell": {"a": 5.165, "c": 14.046}, "sites": [["Mg", "4d", "1/3", "2/3", 0.0164], ["Mg", "4d", "1/3", "2/3", 0.3085], ["Ta", "4c", 0, 0, 0.1426], ["O", "6f", 0.29, 0, 0.25], ["O", "12g", 0.033, 0.351, 0.914]]}}, "measured": ["Measured at an unlisted temperature: a = 5.165 Å and c = 14.046 Å (Halle and Müller-Buschbaum, Zeitschrift für anorganische und allgemeine Chemie, 1988; COD 2002422). The relaxed volume is 0.2% larger. In the measured cell, the relaxed fractional coordinates put every atom within 0.03 Å of its measured place."], "notes_on_the_results": {"notes": ["Relaxed Mg₄Ta₂O₉: space group P-3c1, 30 atoms in the primitive cell, 10.84 Å³ per atom, 6.16 g/cm³", "Neighbours: Mg1 has 6 O (3 at 2.07 and 3 at 2.15 Å) [MgO₆ octahedron, angles 81 to 100°]. Mg2 has 6 O (3 at 2.03 and 3 at 2.20 Å) [MgO₆ octahedron, angles 79 to 104°]. Ta has 6 O (3 at 1.91 and 3 at 2.12 Å) [TaO₆ octahedron, uneven bonds, angles 75 to 103°]. O1 has 2 Mg at 2.03 Å and 2 Ta at 2.12 Å. O2 has 1 Ta at 1.91 Å and 3 Mg (1 at 2.07, 1 at 2.15 and 1 at 2.20 Å). The shortest Mg–Mg distance is 2.92 Å, Ta–Ta 3.02 Å and Mg–Ta 3.06 Å.", "Formation energy: −2.889 eV per atom, from hcp Mg (space group P6_3/mmc), bcc Ta (space group Im-3m) and O₂ molecules.", "Magnetism: no moments survive from a start with parallel spins.", "Band gap (PBE+D3): 4.29 eV, direct, at Γ. The valence bands are as high at K, to within 0.01 eV."]}, "run_times": {"this_calculation": ["PBE+D3 single point, 2 runs (30 atoms): 8 s (144 k-points) and 10 s (36 k-points, spin-polarised) on 4 vCPUs (AMD EPYC).", "PBE+D3 relaxation (30 atoms, 36 k-points, 6 steps): 19 s on 4 vCPUs (AMD EPYC).", "PBE+D3 single point with band energies (30 atoms, 36 k-points, bands at 49 k-points): 13 s on 16 vCPUs (Intel Xeon).", "PBE+D3 single point with band energies (30 atoms, 36 k-points, bands at 16 k-points): 8 s on 4 vCPUs (AMD EPYC).", "s-dftd3, D3 dispersion energies at several volumes (30 atoms): 2 s on 4 vCPUs (AMD EPYC).", "Together these used 6.6 vCPU-minutes."]}}